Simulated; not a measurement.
{"formula": "Lu2WO6", "space_group": "P2_12_12_1", "property": "point defect", "of": {"defect": "Sm on Lu's site", "site": ["Lu", "4a", 0.04, 0.2194, 0.8736]}, "method": {"name": "r²SCAN supercell at one k-point, searched from several starting structures in PBEsol, corrected for its size, and set against HSE06's band edges, with the 4f electrons of Sm held in the core, as many as Sm³⁺ has", "program": "VASP 6.6.1, with our DFT code for the band edges and the permittivity, and pydefect 0.10.1 for the correction", "known_error": "This sort of defect wasn't checked systematically, but donors' levels deeper than 0.1 eV were 0.4 eV from measured ones on average, and anion vacancies' 0.6 eV; any level at which the 4f shell of Sm gains or loses an electron is missing, and so is any charge that needs one; formation energies were 0.5 eV off for Schottky and Frenkel pairs, nearly all in halides, and a like calculation of neutral oxygen vacancies was 0.8 eV off."}, "notes": ["The 4f electrons of Sm are held in the core, so any band edge, level or trapping that they would bring is left out.", "O₂ is taken as no richer than at 1000 K and 1 bar, and all else is at 0 K.", "An electron that might trap itself beside it wasn't sought. This Sm has no valence electron left to give once the defect's charge is 0, so at +2 the further holes are on the host's atoms. Only the nearest neighbours are listed, so longer bonds may be left out. In such a compound of W, HSE06's gap may be too wide as well as too narrow, and the levels' depths err with it. The edges' error also passes into the formation energies of charged states, and of those with a shallow or localised carrier.", "The remaining notes are on the crystal's structure and ground state.", "In a wide-gap oxide of Ti, V, Nb, Ta, Mo or W, the gap in r²SCAN is typically 0 to 15% below the measured edge of absorption, by our tests.", "With spin–orbit coupling a gap in r²SCAN is usually too narrow, so it needn't be nearer the real one than the gap without."], "caution": "Some of these results are doubtful; see the notes after them.", "structure": {"cell": {"a": 5.135, "b": 8.94, "c": 9.753}, "sites": [["Lu", "4a", 0.0147, 0.1038, 0.4674], ["Lu", "4a", 0.04, 0.2194, 0.8736], ["W", "4a", 0.0376, 0.4948, 0.3448], ["O", "4a", 0.09, 0.8421, 0.032], ["O", "4a", 0.1778, 0.6381, 0.8182], ["O", "4a", 0.1776, 0.9543, 0.302], ["O", "4a", 0.1975, 0.6412, 0.2345], ["O", "4a", 0.2345, 0.1155, 0.0699], ["O", "4a", 0.2468, 0.5896, 0.4955]], "relaxed_in": "r²SCAN", "starting_structure": "a calculated one from the Alexandria database"}, "values": {"host_band_gap_eV": 4.97, "stable_charges": [0], "further_charges_may_be_stable": true, "transition_levels": [], "formation_energy_with_fermi_level_at_valence_band_top_eV": {"0": 0.17}, "formation_energy_with_fermi_level_in_mid_gap_eV": 0.17, "growth_for_these_energies": {"favours_the_defect": "most", "chemical_potentials_from_elements_at_0_K_eV": {"Sm": -8.16, "Lu": -8.1}, "in_equilibrium_with": ["solid Sm₂WO₆ from the Materials Project"]}}, "ground_state": {"method": "r²SCAN", "program": "our DFT code", "energy_above_hull_meV_per_atom": 25, "magnetic_order": "none"}, "notes_on_the_results": {"notes": ["Charges from +4 to −2 were calculated, in a supercell of 72 atoms whose images lie 10.3 Å apart. There, at one mean-value k-point, away from Γ, VASP relaxed 23 defect structures with PBEsol, and then, with r²SCAN, the best at each charge that the defect held. A relaxation stops, often at its first step in the second functional, once it is predicted to gain under 4 meV more in the first or 8 meV in the second, and that gain is counted. One that runs out of steps may have up to 50 meV left. The size correction (after Kumagai and Oba) uses a static permittivity of 17.1 to 19.3 by axis. Of two sites it is on the one that is lowest at a charge of 0, by 0.01 eV in PBEsol. Its other charges were started only there, and on another site its levels may differ.", "Aligned by the mean electrostatic potential, HSE06's valence-band top lies 0.78 eV below r²SCAN's, and its conduction-band bottom 0.45 eV above r²SCAN's, whose gap is 3.73 eV with the supercell's settings. These values leave out spin–orbit coupling, which narrows the ground state's gap by 0.15 eV. Unless it is said below, a deep level stays put while those edges move, so its depth changes by that edge's shift.", "The charges' crossing (+2/0) lies 0.66 eV above the valence-band top.", "At a charge of 0, it has 7 O at 2.29 to 2.42 Å, where Lu had 7 O at 2.22 to 2.35 Å. At a charge of +2, it has 7 O at 2.24 to 2.45 Å, where Lu had 7 O at 2.22 to 2.35 Å, and one O atom has moved 1.4 Å off its site, and two O have formed a bond of 1.50 Å. At a charge of +1 the defect has the localised hole. 64% of its orbital is on one O, with 20% on another O nearby. The first O's bond to W, of 1.91 Å, lengthens by 0.12 Å, its 2 bonds to Lu, of 2.28 to 3.10 Å, lengthen by between 0.04 and 0.20 Å, and its bond to Sm, of 2.34 Å, lengthens by 0.08 Å. Farther out, one O at 2.70 Å moves most, by 0.25 Å inwards.", "The following capture's numbers are only for information, and aren't settled, since the energy of one of its two charges isn't. At a charge of +1 the defect can capture an electron from the conduction-band bottom, which frees 4.04 eV. The atoms then move, by 3.9 amu^½ Å in mass-weighted distance, and give 1.25 eV to phonons, so the emission peaks at 2.79 eV. Of that relaxation, 0.30 eV is the correction for the cell's size, mostly for the ions' polarisation beyond it. The motion and its forces are only those within the cell. By the forces that set off that motion, the phonons' mean energy is 49 meV, and so the Huang–Rhys factor is 25. That makes the band 0.58 eV wide at half its height in the cold, and 0.68 eV at 300 K. The two states' parabolas cross 1.6 eV up, which is the classical barrier to capture without light. Any error in HSE06's gap passes into these energies.", "A hole traps itself beside it by 0.92 eV, and in the perfect crystal by 0.93 eV, so the defect hardly binds it, and the energy and levels at a charge of +1 aren't counted. Whether a charge more positive than 0 is stable isn't known, since that turns on an energy that this method can't give.", "These numbers aren't settled, and are only for information. With the Fermi level at the valence-band top, the formation energy came out at −1.16 eV at a charge of +2 and −0.76 eV at +1. A localised carrier's energy is from an orbital of the distorted cell without it, and moves with its band edge from r²SCAN to HSE06. Counted from the valence-band top, the runs put the level (+2/+1) at 0.40 eV and the level (+1/0) at 0.92 eV.", "The remaining notes are on the crystal's structure and ground state.", "The crystal lies 25 meV per atom above another structure of this formula, a measured one (COD 7712111) in space group P2/c.", "The ground state's band edges weren't searched for again with spin–orbit coupling, so its gap with that may be too wide."]}, "run_times": {"this_property": ["Our DFT code, r²SCAN single point (36 atoms, 24 k-points): 34 s on 4 vCPUs (AMD EPYC).", "Our DFT code, HSE06 single point with band energies (36 atoms, 18 k-points, bands at 3 k-points): 5.7 min on 16 vCPUs (AMD EPYC).", "Our DFT code, r²SCAN single point with band energies (36 atoms, 54 k-points, bands at 4 k-points): 16 s on 16 vCPUs (AMD EPYC).", "Our DFT code, r²SCAN DFPT Γ-point phonons, permittivity and Born charges with their ground state (36 atoms, 24 k-points, further k-points of its own for the field's response): 3.0 min on 16 vCPUs (AMD EPYC).", "pydefect, finite-size charge corrections, 25 runs: 2 to 4 s each on 4 vCPUs (AMD EPYC), summing to 61 s.", "Its runs, timed or not, include those on the perfect crystal, and any on an element, but not those behind its hull of competing phases."]}}